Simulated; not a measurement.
{"formula": "B4C", "space_group": "R-3m", "property": "sound speeds, the Debye temperature, and rough estimates of the thermal conductivity", "method": {"name": "Christoffel's equation for sound, starting from the crystal as relaxed in LDA", "program": "dft", "run_in": "LDA", "by_quantity": ["Debye temperature, longitudinal speed of sound, transverse speed of sound: LDA, from the elastic constants"], "in_general": "The elastic constants, from strained cells in the ground state's own method, give the speeds and the Debye temperature. Cahill's model gives the conductivity of a glass, and Slack's formula a rough one for the crystal, with no scattering calculated and the anharmonicity guessed from Poisson's ratio. In our test on 51 measured crystals, with r²SCAN's elastic constants, Slack's was typically off by a factor of 2.6, either way. The ground state's own program gives the stresses. Our own scripts fit the elastic constants to them, and apply the published formulas.", "caveats": ["This is the ideal B₁₂(CCC) structure that was first published. Real boron carbide has mostly B₁₁C icosahedra and C–B–C chains, and a model of that is calculated apart."]}, "values": {"longitudinal_sound_speed_of_a_polycrystal_in_km/s": 13.67, "shear_sound_speed_of_a_polycrystal_in_km/s": 8.32, "Debye_mean_of_the_sound_speeds_in_km/s": 9.15, "highest_sound_speed_in_any_direction_in_km/s": 14.54, "lowest_sound_speed_in_any_direction_in_km/s": 7.28, "acoustic_impedance_of_a_polycrystal_in_MRayl": 35.1, "Debye_temperature_from_the_elastic_constants_in_K": 1413, "least_lattice_thermal_conductivity_at_300_K_by_Cahill's_model_in_W/(m_K)": 1.89, "lattice_thermal_conductivity_at_300_K_by_Slack's_formula_in_W/(m_K)": 63.2}, "structure": {"cell": {"a": 5.575, "c": 11.966}, "sites": [["B", "18h", 0.1078, 0.8922, 0.3863], ["B", "18h", 0.1657, 0.8343, 0.1405], ["C", "3a", 0, 0, 0], ["C", "6c", 0, 0, 0.1104]], "relaxed_in": "LDA", "starting_structure": "a calculated one from the Materials Project"}, "notes_on_the_results": {"notes": ["Sound, from the elastic constants by the DFT code's LDA: in a polycrystal 13.67 km/s lengthwise and 8.32 in shear, from a bulk modulus of 243 GPa, a shear modulus of 178 GPa and a density of 2.56 g/cm³. Its acoustic impedance is 35.1 MRayl.", "The three waves' speeds in km/s are 14.27, 8.88 and 7.28 along a; 14.54, 7.47 and 7.47 along c. Over all directions they range from 7.28 to 14.54.", "Debye temperature: 1413 K, from a mean speed of 9.15 km/s, which is over the single crystal's directions and weights the slowest waves most.", "Cahill's model gives 1.89 W/(m K) at 300 K for the conductivity that its lattice would have as a glass, which is roughly the least that it could have.", "Slack's formula gives 63 W/(m K) at 300 K, for 15 atoms in the primitive cell and a Grüneisen parameter of 1.31, which is only guessed from Poisson's ratio, 0.21. No scattering of phonons was calculated."]}, "run_times": {"this_calculation": ["LDA relaxation in a fixed cell for the elastic constants, 4 runs (15 atoms, 243 k-points, 5 steps): 6 to 33 s each on 16 vCPUs (Intel Xeon), summing to 69 s.", "LDA relaxation in a fixed cell for the elastic constants (15 atoms, 243 k-points, 1 step): 5 s on 4 vCPUs (Intel Xeon).", "Together these used 19 vCPU-minutes."]}}